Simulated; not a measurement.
{"formula": "Mn4Fe8GeSi3", "space_group": "R-3m", "property": "relaxed structure and formation energy", "method": {"name": "r²SCAN", "program": "dft", "known_error": "On magnetic metals in our tests, it missed measured formation enthalpies by 0.08 eV per atom and volumes by 2% on average. Its competing phases and elements may have used any of our builds. Put on one zero, their energies agreed within 0.13 meV per atom in nine of ten, but about one magnetic run in fifty ended in another state."}, "notes": ["A learned potential took the relaxation's first steps, and DFT finished it. No distortion of lower symmetry was looked for, except any that an order of spins or orbitals brings, so the crystal may be unstable against one.", "The hull is built from a list of measured and predicted phases of these elements, in the same method. Most of those were relaxed by a learned potential and then loosely by DFT, which in a few left the potential's cell as it was.", "In our tests the cohesive energies of 22 transition metals missed by 0.4 eV per atom on average, and a compound carries its elements' errors in proportion.", "The states at the Fermi level are averaged over about 0.1 eV.", "A label such as Mn1 counts that element's sites, in the structure's order.", "Our list of phases has no other structure of this formula, so none was compared.", "The relaxed crystal is itself among the listed phases, one from the Materials Project.", "r²SCAN puts the magnetic metals Cr, Fe and Co too low in energy beside many of their compounds, so one that has been made can seem unstable, most of all where that element is among its competing phases. In our tests, the formation energies of CoSb, Co₂P, Zr₂Co, HfCo₂, FeGe, FeSi and Cr₃Si lay about 0.1 to 0.2 eV per atom above measured ones, but those of Pt's alloys with Cr or Fe (CrPt₃, FePt, FePt₃ and Fe₃Pt) lay about as far below.", "r²SCAN can give a metal moments that are too large, or that the real one lacks, and can choose the wrong order."], "structure": {"cell": {"a": 3.95, "c": 38.967}, "sites": [["Mn", "6c", 0, 0, 0.1255], ["Mn", "6c", 0, 0, 0.3759], ["Fe", "6c", 0, 0, 0.0648], ["Fe", "6c", 0, 0, 0.1868], ["Fe", "6c", 0, 0, 0.3125], ["Fe", "6c", 0, 0, 0.4374], ["Ge", "3a", 0, 0, 0], ["Si", "3b", 0, 0, 0.5], ["Si", "6c", 0, 0, 0.2495]], "relaxed_in": "r²SCAN", "before_relaxation": {"source": "a calculated one from the Materials Project", "space_group": "R-3m", "cell": {"a": 3.971, "c": 38.946}, "sites": [["Mn", "6c", 0, 0, 0.1253], ["Mn", "6c", 0, 0, 0.3753], ["Fe", "6c", 0, 0, 0.0641], ["Fe", "6c", 0, 0, 0.1874], ["Fe", "6c", 0, 0, 0.3112], ["Fe", "6c", 0, 0, 0.4376], ["Ge", "3a", 0, 0, 0], ["Si", "3b", 0, 0, 0.5], ["Si", "6c", 0, 0, 0.2497]]}}, "values": {"formation_energy_eV_per_atom": -0.12, "energy_above_hull_meV_per_atom": 111, "cohesive_energy_eV_per_atom": 4.38, "band_gap_eV": 0.0, "states_at_fermi_level_per_eV_per_atom": 0.54, "unenhanced_sommerfeld_coefficient_mJ_per_K2_per_mol_of_atoms": 1.28, "density_g_per_cm3": 7.79, "volume_Å3_per_atom": 10.97, "magnetic_order": "antiferromagnetic", "kind_of_order_is_decided_in_this_method": true, "net_moment_μB_per_formula_unit": 0.0, "dimensions_of_bonding": 3, "is_polar": false, "nearest_neighbours_Å": {"Mn–Fe": 2.37, "Fe–Si": 2.4, "Fe–Ge": 2.42}, "neighbours": {"Mn1": "8 Fe at 2.37 to 2.43 Å and 6 Si (3 at 2.79 and 3 at 2.80 Å)", "Mn2": "8 Fe at 2.40 to 2.47 Å, 3 Si at 2.79 Å and 3 Ge at 2.82 Å", "Fe1": "4 Mn (1 at 2.37 and 3 at 2.44 Å), 3 Si at 2.40 Å, 1 Ge at 2.53 Å and 6 Fe (3 at 2.75 and 3 at 2.85 Å)", "Fe2 and Fe4": "4 Mn at 2.39 to 2.43 Å, 4 Si at 2.41 to 2.44 Å and 6 Fe at 2.75 to 2.82 Å", "Fe3": "3 Ge at 2.42 Å, 4 Mn (3 at 2.43 and 1 at 2.47 Å), 1 Si at 2.45 Å and 6 Fe (3 at 2.80 and 3 at 2.85 Å)", "Ge": "8 Fe (6 at 2.42 and 2 at 2.53 Å) and 6 Mn at 2.82 Å", "Si1 and Si2": "8 Fe at 2.40 to 2.45 Å and 6 Mn at 2.79 to 2.80 Å"}, "shortest_distances_of_other_pairs_Å": {"Mn–Mn": 3.94, "Ge–Ge": 3.95, "Si–Si": 3.95, "Ge–Si": 3.98}, "lowest_mixture_of_other_formulas": [{"formula": "MnFeSi", "space_group": "Pnma", "share_of_atoms": 0.562, "formation_energy_eV_per_atom": -0.352, "structure_is_by_analogy": true}, {"formula": "Fe9Ge", "space_group": "C2/m", "share_of_atoms": 0.341, "formation_energy_eV_per_atom": -0.05, "structure_is_by_analogy": true}, {"formula": "Mn5Ge2", "space_group": "Ibam", "share_of_atoms": 0.08, "formation_energy_eV_per_atom": -0.169, "structure_is_from": "the Materials Project"}, {"formula": "MnFeGe", "space_group": "Pnma", "share_of_atoms": 0.017, "formation_energy_eV_per_atom": -0.157, "structure_is_by_analogy": true}], "energy_above_that_mixture_meV_per_atom": 111}, "notes_on_the_results": {"notes": ["The formation energy is relative to antiferromagnetic δ-Mn (lower in r²SCAN than its usual form), ferromagnetic bcc Fe, diamond Ge and diamond Si."]}, "run_times": {"relaxation_and_ground_state": ["The learned potential PET-OMat, first guess at the structure, which DFT may not use (16 atoms): 8 s on 4 vCPUs (Intel Xeon).", "r²SCAN single point, 5 runs (16 atoms, spin-polarised): from 95 s (256 k-points, light settings) to 6.4 min (1,352 k-points) on 4 vCPUs, summing to 14 min.", "r²SCAN single point, 4 runs (16 atoms, spin-polarised, light settings): from 33 s (300 k-points) to 2.6 min (256 k-points) on 16 vCPUs, summing to 5.2 min.", "r²SCAN relaxation (16 atoms, 256 k-points, spin-polarised, 8 steps): 18 min on 4 vCPUs (Intel Xeon Platinum 8488C).", "r²SCAN single point, 61 runs (light settings): from 20 s (16 atoms, 256 k-points, spin-polarised) to 5.1 min (32 atoms, 169 k-points, spin-polarised) on 4 vCPUs, summing to 66 min.", "r²SCAN single point, 22 runs (spin-polarised): from 10 s (16 atoms, 256 k-points, light settings) to 1.8 min (32 atoms, 784 k-points) on 16 vCPUs, summing to 10 min.", "r²SCAN single point, 6 runs (spin-polarised): from 4 s (32 atoms, 196 k-points, light settings) to 7 s (32 atoms, 784 k-points) on one H100 GPU, summing to 32 s.", "r²SCAN single point, with its SCF unconverged (16 atoms, 256 k-points, spin-polarised, light settings): 2.8 min on 4 vCPUs (Intel Xeon 6975P-C).", "r²SCAN relaxation, 5 runs (spin-polarised): from 29 s (16 atoms, 256 k-points, 6 steps) to 62 s (16 atoms, 256 k-points, 7 steps) on 16 vCPUs, summing to 3.1 min.", "r²SCAN relaxation, 4 runs (spin-polarised): from 65 s (32 atoms, 121 k-points, 7 steps) to 2.5 min (16 atoms, 196 k-points, 10 steps) on 4 vCPUs (Intel Xeon 6975P-C), summing to 6.3 min.", "r²SCAN relaxation (16 atoms, 256 k-points, spin-polarised, 7 steps): 5 s on one H100 GPU.", "r²SCAN single point with band energies (16 atoms, 1,568 k-points, bands at 140 k-points, spin-polarised): 79 s on 16 vCPUs (AMD EPYC).", "Together these used 12 vCPU-hours and 37 s of an H100."]}}